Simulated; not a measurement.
{"formula": "RbNiAsF6", "space_group": "P3", "property": "refractive index and optical absorption", "method": {"name": "r²SCAN+U by independent particles, moved to HSE06's gap, without excitons, local fields, phonons or spin–orbit coupling", "program": "dft", "known_error": "We have no test on magnets, and in our tests on 54 other crystals with direct gaps over 1.2 eV, it missed the refractive index measured below the gap by 3% on average."}, "notes": ["In a magnet one shift for all transitions is crude, and those within an ion's own shell, which colour many such crystals, are missing.", "The onsets share the error of HSE06's gap. In our tests on 44 magnetic insulators of 3d metals, HSE06 missed the measured gap, mostly an edge of absorption, by 0.7 eV on average, and was usually too wide.", "The remaining notes are on the crystal's structure and ground state.", "In our tests on five chlorides and bromides, the gap in r²SCAN with a U was up to 1.5 eV too narrow. We have tested no fluoride, whose gap may be several eV too narrow.", "r²SCAN+U can choose the wrong magnetic order, or give one to a crystal that really has none."], "caution": "The crystal's structure or ground state is in some doubt; see the notes after the results.", "values": {"refractive_index_at_long_wavelengths": 1.53, "electronic_permittivity": 2.33, "refractive_index_at_589_nm": 1.54, "refractive_index_at_589_nm_by_polarisation": {"across c": 1.56, "along c": 1.5}, "birefringence_at_long_wavelengths": 0.056, "birefringence_at_589_nm": 0.061, "abbe_number": 45, "onset_of_direct_absorption_at_1_per_μm_eV": 5.55, "onset_above_band_gap_eV": 0.03, "onset_of_direct_absorption_at_10_per_μm_eV": 6.65, "direct_absorption_at_589_nm_per_μm": 0, "efficiency_of_an_ideal_solar_cell_0.5_μm_thick_by_direct_absorption_percent": 0.0}, "structure": {"cell": {"a": 5.518, "c": 5.814}, "sites": [["Rb", "1a", 0, 0, 0], ["Ni", "1b", "1/3", "2/3", 0.4817], ["As", "1c", "2/3", "1/3", 0.4969], ["F", "3d", 0.0461, 0.3465, 0.6473], ["F", "3d", 0.4348, 0.4, 0.2938]], "relaxed_in": "r²SCAN+U (U = 2.4 eV on Ni)", "starting_structure": "a calculated one from the Alexandria database"}, "ground_state": {"method": "r²SCAN+U", "program": "dft", "energy_above_hull_meV_per_atom": 135, "magnetic_order": "ferromagnetic", "kind_of_order_is_decided_in_this_method": false}, "notes_on_the_results": {"notes": ["Every transition is moved up by 1.16 eV, which makes the least direct gap 5.55 eV, as in HSE06. The band gap in HSE06 is 5.52 eV, and without phonons nothing is absorbed between the two.", "The transition across r²SCAN+U's least direct gap, at L, is weak: its Kane energy 2|p|²/m is 0.07 eV, as a mean over polarisations (0.08 across c and 0.05 along c). The first transition at that point whose mean Kane energy is 1 eV or more lies 1.38 eV higher.", "Up to 13 eV, the mean ε₂, smoothed by 0.1 eV, has 5 peaks, of which the lowest in energy and the most prominent are 3.0 at 6.9 eV, 3.1 at 7.3 eV, 1.7 at 8.4 eV and 2.5 at 9.6 eV.", "The remaining notes are on the crystal's structure and ground state.", "The crystal's relaxation began in space group P1 with 9 atoms in the primitive cell, and ended within 0.03 Å of the higher symmetry of space group P3.", "Started from a learned potential's guess instead, DFT relaxes the crystal into another form, with space group C2 and 16.80 Å³ per atom, which is 3 meV per atom lower.", "The magnetic order is undecided, since the lowest states are too close to rank with confidence.", "The gap depends on the order: in r²SCAN+U and on the same k-points, another state, with opposed spins and no net moment, has a gap that is 0.09 eV wider."]}, "run_times": {"this_property": ["HSE06 single point with band energies (9 atoms, 48 k-points, bands at 5 k-points, spin-polarised): 62 s on 16 vCPUs (Intel Xeon).", "r²SCAN+U single point with independent-particle optics (9 atoms, 320 k-points, 160-point k-mesh for the optics, 80 bands, k·p interpolation between the k-points, spin-polarised): 74 s on 16 vCPUs (Intel Xeon).", "r²SCAN+U single point with independent-particle optics (9 atoms, 320 k-points, 1 k-point for the optics, 23 empty bands, spin-polarised): 1.8 min on 16 vCPUs (Intel Xeon).", "Together these used 64 vCPU-minutes."]}}